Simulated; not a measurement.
{"formula": "ScVO4", "space_group": "I4_1/a", "property": "point defect", "of": {"defect": "F on O's site"}, "method": {"name": "HSE06 supercell at one k-point, with the atoms held where r²SCAN left them after a search in PBEsol, and corrected for its size", "program": "VASP 6.6.1, with our DFT code for the band gap and the permittivities, and pydefect 0.10.1 for the correction", "known_error": "Twenty donors' levels were 0.13 eV from measured ones on average, but the eight deeper than 0.1 eV were 0.3 off and the worst 1.2."}, "notes": ["Charges from +1 to −1 were calculated, in a supercell of 96 atoms whose images lie 9.7 Å apart. There, at one mean-value k-point, away from Γ, VASP relaxed eight defect structures with PBEsol, and then, with r²SCAN, the best at each charge that the defect held. A relaxation stops, often at its first step in the second functional, once it is predicted to gain under 4 meV more in the first or 8 meV in the second, and that gain is counted. One that runs out of steps may have up to 50 meV left. The size correction (after Kumagai and Oba) uses a static permittivity of 16 to 25 by axis.", "Only the nearest neighbours are listed, so longer bonds may be left out.", "In such a compound of V, HSE06's gap may be too wide as well as too narrow, and the levels' depths err with it.", "The remaining notes are on the crystal's structure and ground state.", "In our tests on thirteen oxides of pentavalent V, the gap in r²SCAN was from 13% narrower than the measured one to 30% wider, and more often wider."], "caution": "Some of these results are doubtful; see the notes after them.", "structure": {"origin_choice": 2, "cell": {"a": 4.851, "c": 10.621}, "sites": [["Sc", "4a", 0, 0.25, 0.125], ["V", "4b", 0, 0.25, 0.625], ["O", "16f", 0.1617, 0.0111, 0.2928]], "relaxed_in": "r²SCAN", "starting_structure": "a calculated one from the Open Quantum Materials Database"}, "values": {"host_band_gap_eV": 3.98, "stable_charges": [1, 0], "further_charges_may_be_stable": true, "transition_levels": [{"charges": "+1/0", "above_valence_band_eV": 2.18, "below_conduction_band_eV": 1.79}]}, "ground_state": {"method": "r²SCAN", "program": "our DFT code", "energy_above_hull_meV_per_atom": 24, "magnetic_order": "none"}, "notes_on_the_results": {"notes": ["VASP then ran HSE06 on two of the defect's structures and on the perfect cell, with the atoms held. Those are the states that were stable in r²SCAN or might become so, and the hybrid hasn't tested any other charge. The valence-band top is the perfect cell's highest level, moved by r²SCAN's step from its k-point to the true top, and the gap of 4.0 eV is HSE06's by our DFT code.", "As the Fermi level rises through the gap, the defect's charge goes from +1 to 0. (+1/0) lies 2.18 eV above the valence-band top and 1.79 eV below the conduction-band bottom. No negative state was found to be stable in the gap.", "Counting from the valence-band top, the study from r²SCAN's energies, in the same gap, has (+1/0) at 2.60 eV.", "At a charge of +1, it has 1 V at 1.89 Å and 2 Sc at 2.21 to 2.39 Å, where O had 1 V at 1.73 Å and 2 Sc at 2.19 to 2.27 Å. At a charge of 0, with one unpaired electron and 88% of the atoms' spin on one V, it has 1 V at 2.02 Å and 2 Sc at 2.20 to 2.37 Å, where O had 1 V at 1.73 Å and 2 Sc at 2.19 to 2.27 Å.", "At a charge of −1 the extra electrons spread widely from each of the search's usual starting structures that settled in PBEsol, whose conduction band lies too low. So three distorted starting structures were relaxed again at a k-point where that band lies 0.08 eV higher. None gave a settled structure with those electrons localised in the gap. A DX centre isn't ruled out.", "The remaining notes are on the crystal's structure and ground state.", "The crystal lies 24 meV per atom above another structure of this formula, a measured one (COD 4501809) in space group I4_1/amd."]}, "run_times": {"this_property": ["Our DFT code, r²SCAN single point (12 atoms, 75 k-points): 4 s on 4 vCPUs (AMD EPYC).", "Our DFT code, HSE06 single point with band energies (12 atoms, 75 k-points, bands at 1 k-point): 24 s on 16 vCPUs (AMD EPYC).", "Our DFT code, r²SCAN single point with band energies (12 atoms, 147 k-points, bands at 4 k-points): 6 s on 4 vCPUs (AMD EPYC).", "Our DFT code, r²SCAN DFPT Γ-point phonons, permittivity and Born charges with their ground state (12 atoms, 128 k-points, further k-points of its own for the field's response): 15 s on 16 vCPUs (AMD EPYC).", "pydefect, finite-size charge corrections, 8 runs: 2 to 3 s each on 4 vCPUs, summing to 21 s.", "Its runs, timed or not, include those on the perfect crystal, and the semilocal search for the defect's structures."]}}